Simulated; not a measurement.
{"formula": "BaCe2CoS5", "space_group": "I4/mcm", "property": "magnetic ordering temperature, exchange couplings and magnons", "method": {"name": "r²SCAN fit to collinear orders' energies, with a classical Monte Carlo", "program": "The DFT code and UppASD 6.0.2", "known_error": "On insulators in our tests, it came within a quarter of the measured ordering temperature for 8 of 17, and was mostly too high."}, "notes": ["These values belong to the calculated collinear order, which may well not be the real one, and another order would have others.", "The Curie–Weiss temperature is much rougher than an ordering temperature, and can have the wrong sign where couplings compete.", "The remaining notes are on the crystal's structure and ground state.", "r²SCAN leaves the 4f electron of trivalent Ce at the Fermi level, which can make an insulator a metal. A partly filled 4f shell has several states in r²SCAN, and a calculation can end in one that is up to 0.1 eV per atom above the lowest.", "Beside the open 4f shell of trivalent Ce, Eu or Yb, the gap in r²SCAN usually opens at the 4f levels, and was 4 to 8 times too narrow in our tests on five oxides.", "r²SCAN can choose the wrong magnetic order, or give one to a crystal that really has none."], "caution": "Some of these results are doubtful; see the notes after them.", "structure": {"cell": {"a": 7.897, "c": 13.536}, "sites": [["Ba", "4a", 0, 0, 0.25], ["Ce", "8h", 0.163, 0.663, 0], ["Co", "4b", 0, 0.5, 0.25], ["S", "4c", 0, 0, 0], ["S", "16l", 0.147, 0.647, 0.3639]], "relaxed_in": "r²SCAN", "starting_structure": "a measured one from the Crystallography Open Database"}, "values": {"neel_temperature_K": null}, "ground_state": {"method": "r²SCAN", "program": "dft", "energy_above_hull_meV_per_atom": 0, "magnetic_order": "antiferromagnetic", "kind_of_order_is_decided_in_this_method": false}, "notes_on_the_results": {"notes": ["The fit is too poor for any of the figures below to be given as a value. Such a misfit comes from couplings of more than two spins, from orbitals that are filled differently in different orders, or from longer couplings than could be fitted.", "The couplings are from the energies of collinear orders, with the relaxed crystal held. 17 runs were made, in cells of up to 36 atoms, of which 1 is left out, for moments that changed their sizes or directions. The k-meshes have 32 to 75 points. The order's distortion, which is averaged out of the structure, is left out of these runs too. It lowers the calculated order, so the model can understate that order's stability and its ordering temperature.", "They are fitted to E = −Σ J e·e over pairs of unit vectors, so a positive J favours parallel spins. There are 7 couplings, out to 6.8 Å, which take in those of longer bonds. Of the couplings, 6 are too small to tell from none, and taken as none. The fit misses the energies by 12 meV per spin, where those energies span 48 meV per spin. The spins are Ce 1.0 and Co 2.9 μB, by the orders' net moments. Spin–orbit coupling is left out, and the functional describes the f moments of Ce badly, so what follows may be far from the truth.", "The chief couplings in meV, each with the first atom's number of such neighbours and how their spins lie: Ce–Co +6.77 (2 at 5.06 Å, half opposed).", "All of one atom's couplings add up to: Ce 0.00, Co 0.00 meV. In such a sum each counts as positive where it favours this order. In the model, parallel spins lie 9.0 meV per spin below this order, with the structure held.", "Cooled in UppASD, the model ends in a spiral or canted state, 9.0 meV per spin below this order. In that state the Ce–Co pairs at 5.06 Å that are opposed in this order have a mean cosine of +1.00. The gain is under twice what the fit misses its own energies by, so it doesn't show which state is really lower.", "In a classical Monte Carlo (UppASD) it is disordered even at a twenty-fifth of the 74 K of mean field, so no ordering temperature or magnons are given. Its couplings of over a twentieth of the strongest join the spins only into chains. The Curie–Weiss temperature is +57 K.", "With the same couplings, quantum spins that all had one S would have mean-field and Curie–Weiss temperatures (S + 1)/S times as large as these classical ones. But the model's moments differ in size, and if the real spins do too, no such factor holds.", "The remaining notes are on the crystal's structure and ground state.", "The magnetic order is undecided, since the lowest states are too close to rank with confidence.", "In its magnetic order, a distortion shifts atoms by up to 0.02 Å, which is averaged out in the structure that is given."]}, "run_times": {"this_property": ["r²SCAN single point, 14 runs (spin-polarised): from 79 s (36 atoms, 36 k-points) to 33 min (36 atoms, 32 k-points) on 16 vCPUs (AMD EPYC), summing to 2.0 h.", "r²SCAN single point, 3 runs (18 atoms, 75 k-points, spin-polarised): 1.9 to 5.0 min each on 4 vCPUs (AMD EPYC), summing to 9.2 min.", "UppASD, classical Heisenberg Monte Carlo temperature scan with the model's ground state (12 spins and 16 couplings per cell, supercells of some thousands of spins): 87 s on 16 vCPUs (AMD EPYC).", "Together these used 33 vCPU-hours."]}}